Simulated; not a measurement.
{"formula": "TiNi2P2", "space_group": "P-3m1", "property": "Bader charges", "method": {"name": "r²SCAN, with Bader's analysis of the density", "program": "our DFT code", "known_error": "In our tests on over 100 crystals, our DFT code's and VASP's mean charges of an element differed by 0.01 e in the median, and by about 0.3 e at most, in perchlorates, where our DFT code's match a calculation with all the electrons."}, "notes": ["A Bader charge is not an oxidation state: in a salt it's usually smaller, and in an alloy it also counts how the atoms share the space.", "Our own script averages the atoms' charges, and gives any maximum of the density on a bond between two like atoms of a non-metal or metalloid to those atoms.", "Electrons between the atoms, as in an electride, count as an atom's unless the density has a maximum there."], "caution": "The crystal's structure or ground state is in some doubt; see the notes after the results.", "structure": {"cell": {"a": 3.631, "c": 5.796}, "sites": [["Ti", "1a", 0, 0, 0], ["Ni", "2d", "1/3", "2/3", 0.3596], ["P", "2d", "1/3", "2/3", 0.747]], "relaxed_in": "r²SCAN", "starting_structure": "a calculated one from the Alexandria database"}, "values": {"mean_charges_e": {"Ti": 1.53, "Ni": 0.12, "P": -0.89}, "mean_basin_volumes_Å3": {"Ti": 9.7, "Ni": 11.3, "P": 16.9}}, "ground_state": {"method": "r²SCAN", "program": "our DFT code", "energy_above_hull_meV_per_atom": 15, "magnetic_order": "antiferromagnetic"}, "notes_on_the_results": {"notes": ["The remaining notes are on the crystal's structure and ground state.", "DFT often gives a metal weak moments that the real one lacks, so this one's may not be real."]}, "run_times": {"this_property": ["Our DFT code, r²SCAN single point with Bader charges (10 atoms, 882 k-points, spin-polarised): 24 s on 16 vCPUs (AMD EPYC)."]}}